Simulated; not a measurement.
{"title": "On ScF₃(100) at its sixfold site, one Sc atom takes 1 HCOO in exchange for the surface's halide", "sort": "ligand exchange", "process": "A model of a step in thermal atomic layer etching. Materials and reagents are varied systematically, so this pair needn't be a known or workable etch.", "surface": "ScF₃(100) at its sixfold site. The reacting atom is one of the top Sc atoms, chosen for its bonds to F. It starts with 6 F as neighbours, of which 1 F is terminal.", "notation": "Each energy is that of its equation's right side less the left, so it's negative where energy is released. What isn't in square brackets is a gas.", "series": [{"series": "On fluorides and fluorinated surfaces, a metal atom takes 1 HCOO in exchange for the surface's halide", "what_changes": "the surface", "here": "ScF₃(100) at its sixfold site"}, {"series": "On ScF₃(100) at its sixfold site, one Sc atom takes 1 of an anionic ligand in exchange for the surface's halide", "what_changes": "the ligand", "here": "HCOO"}, {"series": "On ScF₃(100) at its sixfold site, one Sc atom takes one HCOO after another", "what_changes": "their number", "here": 1}], "method": {"slab": "The slab was cut from the crystal, at r²SCAN+rVV10's lattice, as a stoichiometric and nonpolar one whose ending the learned potential PET-MAD chose. Both its sides were relaxed in r²SCAN+rVV10 before its lowest atoms were held. For this record DFT relaxed all but the 35 held atoms of the slab's 120 (Sc₃₀F₉₀), in a periodic cell of 12.72 by 12.72 Å at 90° (1.62 nm²) that is 32.5 Å high.", "dft": "Plane-wave PAW DFT in our DFT code, with a cutoff of 570 eV (around which the plane waves fade out), the Γ point alone, Gaussian smearing of 0.02 eV and a dipole correction. Each gas is one molecule in a box, at the same cutoff. Structures were converged on r²SCAN+rVV10's own forces, to 0.03 eV/Å unless a doubt says otherwise, by our optimiser, in which a learned potential only chooses the next point. Each energy is then a single point with a search for lower electronic states, magnetic ones included. The values in HSE06-D3(BJ), rev-vdW-DF2, RPBE and ωB97M-V are such single points on r²SCAN+rVV10's structures, and not those methods' own minima or saddles. RPBE has no dispersion term, so can put a state that dispersion binds, as it does a large adsorbed molecule, far too high.", "search": "Each changed surface was searched with the potential PET-MAD-S 1.6, learned from r²SCAN without spin, with D3(BJ) added, in 144 to 672 relaxations from random starts, short hot dynamics, ligands placed anew and hops of anions. Only forms in which every ligand is whole and bonded to the reacting atom, and no other metal atom has moved by over 1.6 Å, were counted. Those counts include a deeper search, from new starts and with more moves of anions, for the surface without its Sc atom and 3 F. The vacancy was also searched without the limit on moves, which gained 0.1 eV at most. Molecules' shapes and spins were searched with the learned potential OrbMol-v2. DFT relaxed the lowest one or few of each, and its own lowest is given. A lower form may exist.", "crystal": "The bulk crystal is ScF₃ in the space group Pm-3m, relaxed in r²SCAN+rVV10, with a 5×5×5 mesh of k-points."}, "known_errors": ["This sort missed our check against the temperatures at which chlorosilanes and TiCl₄ begin to etch fluoride powders, which tests only an order. Over 17 cases, the energy of an atom's whole removal from one flat face in r²SCAN+rVV10 put 28 of 38 like pairs (74%) in the measured order, where the mark was 75% and chance gives 50%. Those cases rest on seven slabs, and no other ligand or sort of surface was tested.", "A search with twice the effort and another seed led DFT to a form of one of the changed surfaces over 0.1 eV lower in 11 of 46 repeated cases (by up to 1.33 eV). Those repeats were made without any deeper search. On halides, slabs with 1.5 to 2.1 times the atoms changed 12 cases' energies by 0.076 eV on average (2.1% of their mean size), and by at most 0.22. VASP, on the same structures and where it found the same total moments, changed 26 cases' energies by 0.035 eV on average (1.3% of their mean size), and by at most 0.18. A finer k-mesh changed 24 cases' energies by 0.007 eV on average (0.2% of their mean size), and by at most 0.08.", "With two or more ligands on the atom, one search alone can miss a far lower form. ", "Molecules and crystals passed our check of the changes between like cases, against measured or tabulated enthalpies, which include the vibrations that these energies lack. r²SCAN+rVV10's mean errors, with their shares of the enthalpies' mean size, were 0.17 eV (5%) for 19 sublimations of halides, 0.10 eV (9%) for 13 gaseous dimers and adducts, 0.31 eV (33%) for 9 gas reactions that each exchange two to four F for Cl (half of it from InF₃ alone) and 0.33 eV (35%) for 4 reactions that form gaseous acetylacetonates. In the first two groups its values mostly lie above the enthalpies. On r²SCAN+rVV10's structures the four shares were 4, 8, 50 and 52% in HSE06-D3(BJ); 11, 10, 39 and 46% in rev-vdW-DF2; 43, 42, 41 and 53% in RPBE; 4, 5, 35 and 24% in ωB97M-V.", "Energies are electronic ones, extrapolated to no smearing, with no zero-point, thermal or entropy terms and no spin–orbit coupling. They hold for this slab and coverage, and the slab's size wasn't varied for this case.", "These are differences between minima. No barrier was calculated, nor any decomposition of the ligands, and each gas is the one written molecule, though some would condense or form larger ones."], "doubts": ["Some of these results are doubtful; see the notes after them."], "values": [{"quantity": "energy to take up the last ligand from its acid", "definition": "[the starting surface] + HCOOH → [the surface with 1 HCOO on its Sc atom and 1 F fewer] + HF", "eV": {"r²SCAN+rVV10": -0.75, "HSE06-D3(BJ)": -0.73, "rev-vdW-DF2": -0.62, "RPBE": -0.24, "ωB97M-V": -0.82}, "agreement": "The 4 methods with dispersion agree on the sign, and span 0.20 eV, or 27% of r²SCAN+rVV10's value. RPBE, without dispersion, has the same sign as r²SCAN+rVV10."}, {"quantity": "energy for the atom to leave with its ligands", "definition": "[the surface with 1 HCOO on its Sc atom and 1 F fewer] → [the surface without its Sc atom and 3 F] + ScF₂(HCOO)", "eV": {"r²SCAN+rVV10": 4.94, "HSE06-D3(BJ)": 5.43, "rev-vdW-DF2": 4.65, "RPBE": 4.24, "ωB97M-V": 5.04}, "agreement": "The 4 methods with dispersion agree on the sign, and span 0.78 eV, or 16% of r²SCAN+rVV10's value. RPBE, without dispersion, has the same sign as r²SCAN+rVV10."}, {"quantity": "energy for the atom to leave as its plain halide", "definition": "[the starting surface] → [the surface without its Sc atom and 3 F] + ScF₃", "eV": {"r²SCAN+rVV10": 4.58, "HSE06-D3(BJ)": 5.08, "rev-vdW-DF2": 4.35, "RPBE": 4.2, "ωB97M-V": 4.59}, "agreement": "The 4 methods with dispersion agree on the sign, and span 0.73 eV, or 16% of r²SCAN+rVV10's value. RPBE, without dispersion, has the same sign as r²SCAN+rVV10."}, {"quantity": "energy of the whole removal from this site", "definition": "[the starting surface] + HCOOH → [the surface without its Sc atom and 3 F] + ScF₂(HCOO) + HF", "eV": {"r²SCAN+rVV10": 4.19, "HSE06-D3(BJ)": 4.7, "rev-vdW-DF2": 4.03, "RPBE": 4.0, "ωB97M-V": 4.22}, "agreement": "The 4 methods with dispersion agree on the sign, and span 0.67 eV, or 16% of r²SCAN+rVV10's value. RPBE, without dispersion, has the same sign as r²SCAN+rVV10."}, {"quantity": "energy of the whole removal from the bulk crystal", "definition": "[one Sc atom's share of the bulk crystal] + HCOOH → ScF₂(HCOO) + HF", "eV": {"r²SCAN+rVV10": 3.38, "HSE06-D3(BJ)": 3.32, "rev-vdW-DF2": 2.95, "RPBE": 2.28, "ωB97M-V": 3.41}, "agreement": "The 4 methods with dispersion agree on the sign, and span 0.46 eV, or 14% of r²SCAN+rVV10's value. RPBE, without dispersion, has the same sign as r²SCAN+rVV10."}], "states": {"about": "All of these are r²SCAN+rVV10's, unless a key names another method. An atom's number is its place in the cell, and a bonded neighbour is any atom within about 1.3 times the sum of the covalent radii. A slab's gap and edges are those of the whole thin slab at its k-points, surface states and underside included, so they aren't the material's own. Where a molecule has no bound empty level, its LUMO is a state of its box. The dipole is the whole cell's, and is positive where its positive end is on top. Numbers differ from state to state. Positions are those of the reacting atom, its ligands and their bonded neighbours, or of the atoms around a vacancy, with the vacuum along +z.", "each": [{"state": "the starting surface", "formula": "Sc₃₀F₉₀", "bonded_neighbours_Å": {"Sc30": "F115 1.83, F93 2.07, F106 2.07, F110 2.07, F92 2.07, F90 2.15"}, "bonds_that_tie_it_to_the_surface_Å": {"Sc30": [2.07, 2.07, 2.07, 2.07, 2.15]}, "bader_charges_e": {"Sc30": 2.25}, "gap_eV": {"r²SCAN+rVV10": 5.96, "HSE06-D3(BJ)": 7.66}, "band_edges_from_the_vacuum_eV": {"r²SCAN+rVV10": {"highest_filled": -10.08, "lowest_empty": -4.12}, "HSE06-D3(BJ)": {"highest_filled": -11.18, "lowest_empty": -3.52}}, "dipole_e_Å": 0.01, "positions_Å": "Sc30 0.02 -0.01 16.37; F90 0.09 -0.13 14.22; F92 -1.93 0.63 16.08; F93 -0.62 -1.97 16.28; F106 1.97 -0.67 16.30; F110 0.68 1.93 16.11; F115 -0.08 0.12 18.19"}, {"state": "the surface with 1 HCOO on its Sc atom and 1 F fewer", "formula": "Sc₃₀CHO₂F₈₉", "other_starts_relaxed_by_dft_lie_higher_by_eV": [0.12], "bonded_neighbours_Å": {"Sc30": "F92 2.00, F110 2.04, F93 2.04, F90 2.05, F106 2.08, O120 2.05"}, "bonds_that_tie_it_to_the_surface_Å": {"Sc30": [2.0, 2.04, 2.04, 2.05, 2.08]}, "ligands'_bonds_to_metal_atoms_Å": ["HCOO: O120–Sc30 2.05, O122–Sc23 2.09"], "rise_from_its_starting_place_Å": -0.2, "bader_charges_e": {"Sc30": 2.27, "O120": -1.27, "O122": -1.27, "sum over the ligands": -0.69}, "gap_eV": {"r²SCAN+rVV10": 5.22, "HSE06-D3(BJ)": 6.77}, "band_edges_from_the_vacuum_eV": {"r²SCAN+rVV10": {"highest_filled": -8.8, "lowest_empty": -3.58}, "HSE06-D3(BJ)": {"highest_filled": -9.75, "lowest_empty": -2.98}}, "dipole_e_Å": 0.48, "positions_Å": "Sc23 -3.72 1.24 15.97; Sc30 -0.04 0.02 16.18; F90 0.36 -0.19 14.18; F92 -1.82 0.61 15.46; F93 -0.63 -1.94 16.27; F106 1.91 -0.63 16.45; F110 0.70 1.92 16.18; O120 -0.86 0.33 18.03; C121 -1.97 0.66 18.54; O122 -3.01 0.95 17.91; H123 -2.01 0.69 19.64"}, {"state": "HCOOH", "formula": "CH₂O₂", "bonded_neighbours_Å": {"H1": "O2 0.97"}, "bader_charges_e": {"H1": 0.59, "O4": -1.21}}, {"state": "HF", "formula": "HF", "bonded_neighbours_Å": {"H1": "F2 0.92"}, "bader_charges_e": {"H1": 0.72, "F2": -0.72}}, {"state": "the surface without its Sc atom and 3 F", "formula": "Sc₂₉F₈₇", "other_starts_relaxed_by_dft_lie_higher_by_eV": [0.13, 0.51, 0.78], "bonded_neighbours_Å": {"F88": "Sc20 1.85", "F90": "Sc23 2.02, Sc24 2.17", "F111": "Sc27 1.95, Sc17 2.05", "Sc27": "F111 1.95, F102 2.03, F103 2.04, F97 2.08, F108 2.09, F96 2.12", "Sc21": "F63 1.96, F104 2.03, F92 2.07, F105 2.10, F107 2.10, F91 2.10", "Sc28": "F110 1.83, F106 2.11, F83 2.11, F103 2.11, F99 2.13, F104 2.16", "Sc24": "F72 1.96, F108 2.04, F98 2.06, F91 2.09, F97 2.09, F90 2.17", "Sc17": "F51 1.96, F81 2.00, F82 2.02, F80 2.03, F73 2.05, F111 2.05"}, "gap_eV": {"r²SCAN+rVV10": 5.52, "HSE06-D3(BJ)": 7.12}, "dipole_e_Å": 1.14, "positions_Å": "Sc17 3.83 -1.26 11.92; Sc21 11.31 -4.97 15.66; Sc24 7.96 -2.74 15.91; Sc27 4.99 -1.30 15.62; Sc28 2.59 -4.58 16.35; F88 0.06 -0.02 14.17; F90 8.70 -0.74 16.27; F111 3.99 -1.08 13.96"}, {"state": "ScF₂(HCOO)", "formula": "ScCHO₂F₂", "bonded_neighbours_Å": {"Sc1": "F2 1.83, F3 1.84, O4 2.12, O6 2.12, C5 2.43"}, "bader_charges_e": {"Sc1": 2.13, "F2": -0.71, "F3": -0.71, "O4": -1.24, "O6": -1.24}, "homo_lumo_gap_eV": {"r²SCAN+rVV10": 6.19, "HSE06-D3(BJ)": 7.56}, "positions_Å": "Sc1 8.79 8.81 8.17; F2 9.38 9.88 9.54; F3 9.41 9.20 6.48; O4 8.53 6.76 8.62; C5 7.28 6.95 8.56; O6 6.80 8.10 8.31; H7 6.59 6.12 8.74"}, {"state": "ScF₃", "formula": "ScF₃", "bonded_neighbours_Å": {"Sc1": "F3 1.84, F4 1.84, F2 1.84"}, "bader_charges_e": {"Sc1": 2.16, "F4": -0.72}}]}, "notes_on_the_results": {"doubts": ["In the surface without its Sc atom and 3 F, 3 atoms that lay over 6 Å from the site have moved by over 0.9 Å, so its energy includes a wider rearrangement, and may depend on the cell.", "Against the bulk crystal the vacancy costs 0.81 eV in r²SCAN+rVV10 but 1.38 in HSE06-D3(BJ), so its form may be peculiar to the former."]}, "run_times": ["r²SCAN+rVV10 relaxation in our DFT code, with the learned potential PET-MAD choosing the steps, 13 runs (116 to 123 atoms): 50 to 267 s each on 16 vCPUs (AMD EPYC, Intel Xeon).", "r²SCAN+rVV10 single point in our DFT code, with a search for lower electronic states, 13 runs (116 to 123 atoms): 88 to 413 s each on 16 vCPUs (AMD EPYC, Intel Xeon, Intel Xeon 6975P-C, Intel Xeon Platinum 8259CL).", "search for low forms with the learned potential PET-MAD and D3(BJ), 5 runs (116 to 123 atoms): 2,162 to 8,216 s each on 16 vCPUs (AMD EPYC, Intel Xeon).", "search for low forms with the learned potential PET-MAD and D3(BJ) (120 atoms): 2,358 s on 32 vCPUs (AMD EPYC).", "rev-vdW-DF2 single point in our DFT code, with a search for lower electronic states, 4 runs (116 to 123 atoms): 53 to 187 s each on 16 vCPUs (AMD EPYC, Intel Xeon Platinum 8259CL).", "RPBE single point in our DFT code, with a search for lower electronic states, 4 runs (116 to 123 atoms): 38 to 118 s each on 16 vCPUs (AMD EPYC, Intel Xeon).", "HSE06-D3(BJ) single point in our DFT code, with a search for lower electronic states, 2 runs (120 to 123 atoms): 21 to 24 s each on one H100.", "ωB97M-V single point in our DFT code, with a search for lower electronic states, 2 runs (116 to 120 atoms): 48 to 54 s each on one H200.", "ωB97M-V single point in our DFT code, with a search for lower electronic states (123 atoms): 70 s on one H100.", "search for a molecule's low forms with the learned potential OrbMol-v2, 4 runs (2 to 7 atoms): 11 to 18 s each on 8 vCPUs (AMD EPYC).", "r²SCAN+rVV10 relaxation of a molecule in our DFT code, with the learned potential OrbMol-v2 choosing the steps, 4 runs (2 to 7 atoms): 12 to 19 s each on 16 vCPUs (AMD EPYC).", "r²SCAN+rVV10 single point of a molecule in our DFT code, with a search for lower electronic states, 4 runs (2 to 7 atoms): 32 to 52 s each on 8 vCPUs (AMD EPYC).", "rev-vdW-DF2 single point of a molecule in our DFT code, with a search for lower electronic states, 4 runs (2 to 7 atoms): 18 to 29 s each on 8 vCPUs (AMD EPYC).", "RPBE single point of a molecule in our DFT code, with a search for lower electronic states, 4 runs (2 to 7 atoms): 9 to 15 s each on 8 vCPUs (AMD EPYC).", "HSE06-D3(BJ) single point of a molecule in our DFT code, with a search for lower electronic states, 3 runs (2 to 5 atoms): 19 to 28 s each on 8 vCPUs (AMD EPYC).", "ωB97M-V single point of a molecule in our DFT code, with a search for lower electronic states, 3 runs (2 to 5 atoms): 60 to 72 s each on 8 vCPUs (AMD EPYC).", "HSE06-D3(BJ) single point in our DFT code, with a search for lower electronic states (116 atoms): 19 s on one H200.", "HSE06-D3(BJ) single point of a molecule in our DFT code, with a search for lower electronic states (7 atoms): 13 s on one H200.", "ωB97M-V single point of a molecule in our DFT code, with a search for lower electronic states (7 atoms): 19 s on one H200.", "HSE06-D3(BJ) single point in our DFT code, with a search for lower electronic states (116 atoms): 559 s on 16 vCPUs (Intel Xeon).", "ωB97M-V single point in our DFT code, with a search for lower electronic states (116 atoms): 2,511 s on 16 vCPUs (Intel Xeon).", "r²SCAN+rVV10 single point of the bulk crystal in our DFT code, with a search for lower electronic states (4 atoms): 5 s on 16 vCPUs (AMD EPYC).", "rev-vdW-DF2 single point of the bulk crystal in our DFT code, with a search for lower electronic states (4 atoms): 4 s on 16 vCPUs (AMD EPYC).", "RPBE single point of the bulk crystal in our DFT code, with a search for lower electronic states (4 atoms): 5 s on 16 vCPUs (AMD EPYC).", "HSE06-D3(BJ) single point of the bulk crystal in our DFT code, with a search for lower electronic states (4 atoms): 13 s on one H200.", "ωB97M-V single point of the bulk crystal in our DFT code, with a search for lower electronic states (4 atoms): 16 s on one H200."]}